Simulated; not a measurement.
{"formula": "Fe3OF5", "space_group": "P2_1", "property": "altermagnetism and spin splitting", "method": {"name": "r²SCAN+U (U = 2.5 eV on Fe)", "program": "dft", "known_error": "Its classing of a given order agreed with a second analysis for all 137 antiferromagnets in our tests, so it is as sure as the calculated order and structure."}, "notes": ["These values belong to the calculated collinear order, which may well not be the real one, and another order would have others.", "In the calculated order, spins are opposed in all of the Fe1–Fe2 pairs at 3.06 Å and in none of the Fe1–Fe3 pairs at 3.31 Å. An element's sites are numbered as they come in the structure. The real crystal's pattern can be another.", "The remaining notes are on the crystal's structure and ground state.", "In our tests on five chlorides and bromides, the gap in r²SCAN with a U was up to 1.5 eV too narrow. We have tested no fluoride, whose gap may be several eV too narrow.", "r²SCAN+U can choose the wrong magnetic order, or give one to a crystal that really has none."], "caution": "The crystal's structure or ground state is in some doubt; see the notes after the results.", "values": {"is_altermagnet": false, "largest_spin_moment_within_a_sphere_μB": 3.82, "best_other_order_less_best_altermagnet_meV_per_magnetic_atom": -3.6}, "structure": {"cell": {"a": 5.69, "b": 4.686, "c": 7.981, "beta": 91.12}, "sites": [["Fe", "2a", 0.0665, 0, 0.3258], ["Fe", "2a", 0.2566, 0.4903, 0.9852], ["Fe", "2a", 0.4053, 0.9566, 0.6669], ["O", "2a", 0.1977, 0.6705, 0.7548], ["F", "2a", 0.0616, 0.7654, 0.1156], ["F", "2a", 0.1091, 0.1878, 0.5505], ["F", "2a", 0.2892, 0.2666, 0.2276], ["F", "2a", 0.3714, 0.7799, 0.4155], ["F", "2a", 0.443, 0.1649, 0.9014]], "relaxed_in": "r²SCAN+U (U = 2.5 eV on Fe)", "starting_structure": "a calculated one from the Alexandria database"}, "ground_state": {"method": "r²SCAN+U", "program": "dft", "energy_above_hull_meV_per_atom": 44, "magnetic_order": "antiferromagnetic"}, "notes_on_the_results": {"notes": ["It isn't an altermagnet, since a translation takes one spin's atoms to the other's, which makes the two spins' bands the same at every k-point. Of the orders that were searched, the best altermagnet lies 3.6 meV per Fe higher.", "The remaining notes are on the crystal's structure and ground state.", "Another structure of this formula, one from the Materials Project in space group C2/m, lies 30 meV per atom below the crystal."]}}